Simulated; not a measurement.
{"film": "amorphous In–Ga oxide (In:Ga = 3:1)", "defect": "one H in an oxygen vacancy", "method": "Plane-wave PAW DFT in VASP 6.6.1, with the potentials In_d, Ga_d_GW, Zn, O and H, at 450 eV, in a periodic amorphous cell of about 72 metal atoms, made self-consistent at the one k-point (¼, ¼, ¼). Each run begins with a rough one in PBEsol, which in a charged cell gives a BRMIX warning, as it starts from neutral atoms. Every run is a single point at a structure that r²SCAN relaxed in our DFT code, in a cell that a learned potential had quenched. A defect's structure is a minimum from a search about one site. It needn't be the lowest there, nor its charge the stable one. The cell has one defect for about 100 O, and a uniform background cancels any charge. Its O are matched to the perfect film's by the least movement, which also names any vacant site, and a distance from the defect is from the nearest of that site and its H. r²SCAN and LAK are meta-GGAs, and HSE06 is a screened hybrid. A shift is a core electron's binding energy, as XPS sees it, less its element's mean in the perfect cell. An initial-state shift has no hole, and is that of the depth of r²SCAN's 1s level, for the metals too. A shift with the hole comes from the cost in total energy of taking an electron from one atom's O 1s, In 3d, Ga 2p or Zn 2p shell and out of the cell, while the valence electrons relax, without spin, and the atoms and the other core electrons are held. That cost less the 1s level's depth is set against its mean over eight O, or two atoms of that metal, drawn at random from the perfect cell, and the difference is added to the initial-state shift. A defect's cell is aligned with the perfect one on the levels of the half of the atoms that lie furthest from the defect. The atoms described are any hydroxyl's O, the nearest metal to any H on metal and, where electrons are trapped, the nearby metal or pair of metals whose spheres gain most s electrons in r²SCAN. Beside an H, those must also match the metals that hold the electrons in our DFT code. If that leaves no O or no metal, the most changed one is added, which is that within 4 Å whose 1s level the defect moves most, up or down. In, Ga and Zn count as bonded to O within 2.65, 2.35 and 2.5 Å, and to H within 2.45, 2.2 and 2.25, and H to O within 1.3.", "film's_making": "The film is modelled by 8 cubic, periodic and stoichiometric cells of 180 atoms, with no surface and no hydrogen of their own. A learned potential cooled each from a melt, at 10 K/ps from 1,900 to 700 K, at no pressure. r²SCAN relaxed the cells to zero pressure, though a cube keeps a shear stress of about 1 GPa, and aged them: it put a vacancy (neutral, and +2) or a proton at each O, or a hydride beside each metal atom, relaxed, undid that and relaxed again, and kept any form that was over 0.04 eV lower with no O–O or metal–metal bond. A wider search can still find lower ones. A sputtered or ALD film isn't made so, and its structure may differ.", "known_errors": "An initial-state shift can have the wrong sign beside a defect: in our first 450 or so defects, r²SCAN's hole added 0.4 to 1.0 eV at a hydroxyl, and took 0.3 to 1.0 eV from a metal with trapped electrons, 0.2 ± 0.1 from a hydride's metal and 0.1 ± 0.2 from an O beside a vacancy. Beside a charged defect that was alone, with no free carriers, the shifts would be roughly 0.2 eV higher for each positive charge and lower for each negative one, which can be 100% of them, and that isn't added. The few drawn atoms leave the zero of the shifts with a hole unsure by about 0.04 eV, or 8% of a shift of 0.5 eV. In five defects' cells, a cutoff of 600 eV or four k-points moved r²SCAN's shifts by at most 0.01 eV, or 2% of their mean size. Between gases, such shifts were within about 5% of those of PySCF with all electrons, though each metal had only two or three gases. No larger cell was tried, and no second code has repeated a film.", "lab_check": "Against hydroxyls' measured O 1s shifts in eight crystalline hydroxides and oxyhydroxides, r²SCAN's were 14% (0.16 eV) off on average, mostly too small, which passes our bar of 25%. LAK's and HSE06's were 12% off. In amorphous InGaZnO₄, ZnGa₂O₄ and ZnAl₂O₄, seven separations of O 1s from a metal's line, less the same in that metal's own oxide, were 92% (0.23 eV) off in r²SCAN, which misses that bar, though the sources themselves scatter by 0.1 to 0.3 eV. The shifts of metal–metal bonds in GaSe and InSe had the right sign and were 33% too small, but are too few for a test. No shift at a vacancy or a hydride was checked.", "series": "XPS shifts: single H atoms in oxygen vacancies in amorphous In–Ga oxide (In:Ga = 3:1)", "cell": {"name": "cell 1, site 102", "atoms_with_no_defect": "In54 Ga18 O108", "side_Å": 13.27, "film's_density_g/cm³": 6.51}, "charge": "+1", "hydrogen_is": "H on metal", "metals_about_the_vacant_site_in_the_perfect_film": "In2Ga2", "atoms_within_4_Å_of_the_defect_or_described_below,_by_their_numbers_in_this_cell,_xyz_in_Å": "the vacant site: 0.15 -0.04 -0.54; H 179: 0.00 0.00 0.00; Ga 57: 0.96 -0.62 1.24; In 53: -1.87 0.62 -0.23; Ga 61: -0.36 -1.40 -2.26; O 118: 0.04 0.18 -3.09; O 81: 1.68 2.12 -0.32; In 32: 0.64 1.99 -2.21; O 92: -2.13 -0.90 -1.73; O 111: 0.10 -2.10 1.79; O 158: 2.70 -0.57 0.62; O 123: -0.30 -2.84 -1.11; O 73: -1.20 2.44 -1.25; O 169: 1.10 0.55 2.65; O 168: -1.86 1.81 1.46; O 101: -2.72 -1.02 1.03; O 164: 2.23 -1.91 -1.96; Ga 56: 3.22 1.16 0.04; In 20: -0.75 1.41 3.26; In 50: -0.80 3.54 0.68; In 46: -2.76 -2.60 -0.45; In 9: -1.85 -2.13 2.62; In 17: 0.16 -3.92 0.68", "about_this_form": ["A wider search in r²SCAN has since found a lower form at this site and charge."], "atoms": [{"line": "O 1s of atom 92", "is": "the most changed O within 4 Å", "neighbours_(and_how_many_O_each_metal_has)": "Ga at 1.92 Å (4 O), In at 2.15 Å (5 O), In at 2.22 Å (6 O), In at 2.23 Å (6 O)", "from_the_defect_Å": 2.71, "in_the_perfect_film": "Ga at 1.99 Å (5 O), In at 2.17 Å (6 O), In at 2.18 Å (6 O), In at 2.21 Å (6 O)", "moved_from_there_Å": 0.09, "initial-state_shift_in_r²SCAN_eV": 0.45, "of_which_the_change_from_the_perfect_film_eV": 0.44, "shift_with_the_hole_eV": {"r²SCAN": 0.42, "LAK": 0.44, "HSE06": 0.42}}, {"line": "Ga 2p of atom 57", "is": "the nearest metal to an H on metal", "neighbours": "O at 1.80, 1.83 and 1.85 Å; H at 1.69 Å; nearest metal Ga at 3.11 Å", "from_the_defect_Å": 1.69, "in_the_perfect_film": "O at 1.81, 1.85, 1.86 and 1.89 Å; nearest metal Ga at 3.05 Å", "moved_from_there_Å": 0.18, "initial-state_shift_in_r²SCAN_eV": 0.03, "of_which_the_change_from_the_perfect_film_eV": 0.3, "shift_with_the_hole_eV": {"r²SCAN": -0.1, "LAK": -0.13, "HSE06": -0.08}}], "other_atoms_within_4_Å": {"columns": "the atom (and its neighbours), its distance from the defect in Å, its initial-state shift in r²SCAN, and the change in that from the perfect film, in eV", "rows": ["In 53 (5 O and 1 H, was 6 O) 1.99 0.23 0.38", "Ga 61 (4 O, was 5 O) 2.25 0.28 0.37", "O 118 (In2Ga) 2.56 0.26 0.42", "O 81 (In2Ga) 2.66 0.01 0.17", "In 32 (5 O, was 6 O) 2.68 0.11 0.07", "O 111 (In2Ga) 2.76 -0.47 0.10", "O 158 (InGa2) 2.83 0.29 0.11", "O 123 (In3Ga) 2.89 -0.24 0.10", "O 73 (In4) 2.91 0.30 0.11", "O 169 (In2Ga) 2.92 -0.09 0.08", "O 168 (In4) 2.97 0.12 0.01", "O 101 (In4) 3.09 0.10 0.08", "O 164 (In3) 3.13 -0.09 -0.01", "Ga 56 (4 O) 3.35 0.04 0.05", "In 20 (6 O) 3.63 -0.34 0.00", "In 50 (5 O) 3.69 -0.04 0.06", "In 46 (6 O) 3.82 -0.08 0.13", "In 9 (6 O) 3.85 -0.30 -0.01", "In 17 (6 O) 3.98 -0.29 0.01"]}, "initial-state_shifts_in_r²SCAN_of_the_cell's_107_O": {"mean_change_from_the_perfect_film_of_the_11_within_4_Å_eV": 0.15, "greatest_eV": {"here": 1.2, "at_the_same_sites_in_the_perfect_film": 1.24}, "number_over_+0.8_eV": {"here": 5, "at_the_same_sites_in_the_perfect_film": 3}}, "rough_addition_to_the_shifts_beside_the_defect_if_it_were_alone,_with_no_background_or_free_carriers,_as_a_point_charge_in_the_film's_calculated_static_permittivity_eV": 0.17, "mean_seconds_for_one_hole_on_16_vCPUs,_with_the_last_two_starting_from_r²SCAN's_orbitals": {"the start in PBEsol": 244, "r²SCAN": 382, "LAK": 526, "HSE06": 2106}, "run_times": ["r²SCAN ground state, with core levels and field gradients, in VASP, 2 runs (180 atoms): 640 to 710 s each on 16 vCPUs (AMD EPYC, Intel Xeon).", "single points with a core hole in r²SCAN, then LAK, then HSE06, in VASP, 2 runs (180 atoms): 2,856 to 3,661 s each on 16 vCPUs (Intel Xeon).", "LAK ground state, with core levels and field gradients, in VASP (180 atoms): 1,050 s on 16 vCPUs (AMD EPYC).", "HSE06 ground state, with core levels and field gradients, in VASP (180 atoms): 3,894 s on 16 vCPUs (AMD EPYC)."]}